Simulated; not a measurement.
{"material": "amorphous Sr₀.₉Nb₀.₁O₁.₁₅ on GaP", "family": "amorphous insulators on silicon, germanium and other cubic channels", "design": {"channel": "GaP", "host": "Sr", "guest": "Nb", "share": 0.1, "nitrogen": 0}, "what": "one cell of amorphous Sr₀.₉Nb₀.₁O₁.₁₅", "formula": "Nb4Sr40O50", "method": "Quenched from the melt with the learned potential PET-MAD, which also gave the vibrations, and relaxed with its cell in r²SCAN (our DFT code). The gap with vibrations is from one snapshot, so its difference from the gap at rest is noisy. A gap is at Γ. It passes over one filled level for every 20 anions, and up to as many empty ones that are spread over fewer than ten atoms. Our DFT code is version 0.2.0, and VASP is version 6.6.1, in our patched build r10. PET-MAD gives forces in two ways, as the gradient of its energy and by a quicker direct prediction, which needn't agree with it. This cell was quenched with the gradient, and the glasses in the method's own check against measurements with the direct forces. The optical permittivity is from r²SCAN in VASP.", "check_against_measurements": {"summary": "This method failed its check, against internal photoemission from one group on 12 channels and photoemission from seven groups on silicon. Between channels, a change in the insulator's conduction edge over the channel's valence edge was 0.68 eV off (root mean square), where 0.5 was allowed and predicting no change gives 0.70. A change of insulator was 0.69 eV off for electrons, against 0.64, and 0.87 for holes, against 0.92. Without silica, both were about twice as far off as predicting no change. Against internal photoemission, the conduction edges of insulators other than silica lay 0.5 eV too low on silicon, on average, and 0.5 eV too high on germanium. Barriers for holes were 0.7 eV too high on average, and Al₂O₃'s and HfO₂'s on silicon 0.9 to 2.3 eV too high. Nine of the alloy channels weren't compared, SiGe among them. The channel's gap, which the barrier for electrons subtracts, is unchecked, as are the density, the permittivity and the bonds.", "properties": {}}, "caveats": ["By our own rule, a cell is partly crystallised if its cations' strongest Bragg peak is over half a perfect crystal's. Glassy ones have 0.15 to 0.4 of it, and some lie between.", "The hybrid's gaps of these glasses can miss those of real films by about 2 eV either way. Silica's is 9.9 eV against a measured 8.9 (Afanas'ev and Stesmans, 2000)."], "quench_ps": 13.8, "partly_crystallised": false, "density_g_cm3": 4.409, "optical_permittivity_zz": 3.418, "gap_ev": {"r2scan": 2.666, "hse06": 3.587, "dielectric_dependent_pbe0": 4.666, "dielectric_dependent_pbe0_with_vibrations": 4.593}, "cations": {"Nb": {"anions_around": 5.0, "median_bond_angstrom": 1.927}, "Sr": {"anions_around": 5.4, "median_bond_angstrom": 2.522}}, "largest_force_left_ev_angstrom": 0.04, "structure_from_learned_potential": {"lattice_angstrom": [[12.239, 0.0, 0.0], [0.0, 12.239, 0.0], [0.0, 0.0, 12.239]], "sites_fractional": [["Sr", 0.5859, 0.3549, 0.2417], ["Sr", 0.1054, 0.6769, 0.0266], ["O", 0.7538, 0.7414, 0.3079], ["Nb", 0.1142, 0.9248, 0.8215], ["Sr", 0.7272, 0.9352, 0.4114], ["O", 0.0669, 0.1319, 0.5448], ["O", 0.5613, 0.3366, 0.4328], ["Sr", 0.5928, 0.5334, 0.0011], ["O", 0.1051, 0.3234, 0.0508], ["Sr", 0.3489, 0.8047, 0.0842], ["O", 0.1071, 0.8657, 0.6772], ["Sr", 0.0298, 0.4468, 0.1867], ["Sr", 0.8939, 0.4352, 0.753], ["Sr", 0.507, 0.1608, 0.5168], ["O", 0.7653, 0.3161, 0.6613], ["O", 0.9401, 0.5702, 0.6197], ["O", 0.7135, 0.5296, 0.8296], ["O", 0.0121, 0.5584, 0.879], ["O", 0.2773, 0.8848, 0.8162], ["Sr", 0.8637, 0.1206, 0.2314], ["Nb", 0.3055, 0.5593, 0.591], ["O", 0.6876, 0.0821, 0.5765], ["Sr", 0.8519, 0.9728, 0.9222], ["O", 0.2268, 0.4276, 0.5557], ["Sr", 0.5425, 0.0792, 0.1328], ["O", 0.764, 0.8171, 0.5719], ["Sr", 0.1967, 0.2484, 0.6353], ["O", 0.4077, 0.7536, 0.2623], ["O", 0.5851, 0.9568, 0.2708], ["Sr", 0.7859, 0.5544, 0.2347], ["Nb", 0.6006, 0.839, 0.9192], ["Sr", 0.057, 0.5183, 0.4576], ["Sr", 0.0258, 0.1838, 0.9281], ["Sr", 0.4046, 0.9344, 0.3468], ["O", 0.2922, 0.62, 0.0147], ["O", 0.9474, 0.0537, 0.0777], ["O", 0.999, 0.0242, 0.7908], ["Sr", 0.2962, 0.8689, 0.6063], ["O", 0.6845, 0.5506, 0.5382], ["O", 0.8997, 0.4415, 0.3527], ["Sr", 0.7569, 0.3711, 0.4786], ["Sr", 0.614, 0.9166, 0.6481], ["Sr", 0.9216, 0.1638, 0.6675], ["O", 0.3249, 0.0567, 0.1309], ["O", 0.1827, 0.5037, 0.2896], ["O", 0.2206, 0.6825, 0.5597], ["Sr", 0.8404, 0.6676, 0.4757], ["O", 0.4621, 0.9485, 0.5321], ["O", 0.0391, 0.8216, 0.9021], ["O", 0.0169, 0.7225, 0.4056], ["O", 0.0513, 0.3015, 0.7625], ["O", 0.3084, 0.2502, 0.8887], ["Sr", 0.3358, 0.3714, 0.389], ["Sr", 0.3552, 0.0343, 0.9165], ["Sr", 0.943, 0.7972, 0.241], ["O", 0.503, 0.9307, 0.0028], ["O", 0.9106, 0.974, 0.3449], ["O", 0.7576, 0.4586, 0.0685], ["O", 0.3145, 0.1945, 0.4723], ["O", 0.7365, 0.7996, 0.9821], ["Sr", 0.7161, 0.6701, 0.6963], ["Sr", 0.5449, 0.6156, 0.4156], ["Sr", 0.0745, 0.6673, 0.7188], ["Sr", 0.602, 0.7737, 0.1901], ["Sr", 0.8477, 0.6106, 0.967], ["O", 0.1556, 0.8089, 0.1631], ["O", 0.6945, 0.1987, 0.1708], ["O", 0.4674, 0.4446, 0.8686], ["Sr", 0.2088, 0.7236, 0.3483], ["O", 0.1658, 0.0351, 0.9305], ["O", 0.4477, 0.5834, 0.6506], ["O", 0.2439, 0.558, 0.7438], ["O", 0.3666, 0.5586, 0.442], ["Sr", 0.1726, 0.0993, 0.3972], ["Sr", 0.1295, 0.9889, 0.1174], ["Nb", 0.4486, 0.2966, 0.8561], ["Sr", 0.594, 0.4413, 0.6748], ["O", 0.577, 0.5562, 0.2212], ["O", 0.5224, 0.7172, 0.9979], ["O", 0.9459, 0.6246, 0.1357], ["O", 0.4013, 0.3532, 0.1935], ["O", 0.8316, 0.1711, 0.8703], ["O", 0.4872, 0.2563, 0.7146], ["Sr", 0.159, 0.4313, 0.8797], ["Sr", 0.7437, 0.2787, 0.0042], ["O", 0.5459, 0.2201, 0.9434], ["Sr", 0.3925, 0.648, 0.8409], ["Sr", 0.3584, 0.5499, 0.1909], ["Sr", 0.6771, 0.163, 0.7537], ["Sr", 0.277, 0.2501, 0.0982], ["O", 0.5614, 0.772, 0.7854], ["Sr", 0.0185, 0.9053, 0.5023], ["O", 0.2126, 0.915, 0.4287], ["O", 0.6596, 0.9668, 0.8413]]}, "structure_after_r2scan": {"lattice_angstrom": [[10.868, 0.192, -0.13], [0.192, 12.719, 0.453], [-0.13, 0.453, 12.761]], "sites_fractional": [["Sr", 0.6138, 0.346, 0.2281], ["Sr", 0.0743, 0.6808, 0.9956], ["O", 0.7224, 0.7286, 0.3079], ["Nb", 0.1631, 0.9309, 0.8132], ["Sr", 0.722, 0.8804, 0.4126], ["O", 0.0662, 0.1418, 0.5483], ["O", 0.5874, 0.3073, 0.4089], ["Sr", 0.4913, 0.5212, 0.0539], ["O", 0.0442, 0.3244, 0.0427], ["Sr", 0.3221, 0.7995, 0.0484], ["O", 0.1147, 0.8721, 0.6855], ["Sr", 0.9914, 0.4443, 0.1731], ["Sr", 0.8902, 0.4396, 0.7378], ["Sr", 0.5638, 0.1422, 0.4989], ["O", 0.7369, 0.3239, 0.6685], ["O", 0.9702, 0.5355, 0.5878], ["O", 0.697, 0.5325, 0.7917], ["O", 0.9857, 0.5723, 0.8632], ["O", 0.291, 0.0056, 0.7445], ["Sr", 0.8354, 0.0627, 0.2378], ["Nb", 0.2911, 0.5755, 0.5922], ["O", 0.7393, 0.0848, 0.6163], ["Sr", 0.8419, 0.9957, 0.9357], ["O", 0.2753, 0.4263, 0.5763], ["Sr", 0.5271, 0.1074, 0.1291], ["O", 0.8173, 0.7924, 0.5855], ["Sr", 0.2427, 0.241, 0.656], ["O", 0.4039, 0.786, 0.2661], ["O", 0.624, 0.974, 0.2539], ["Sr", 0.7492, 0.5614, 0.2307], ["Nb", 0.593, 0.8387, 0.9085], ["Sr", 0.0752, 0.4705, 0.4337], ["Sr", 0.0619, 0.1764, 0.9269], ["Sr", 0.4144, 0.9566, 0.3398], ["O", 0.2758, 0.5995, 0.0356], ["O", 0.9505, 0.0441, 0.0868], ["O", 0.0146, 0.009, 0.8215], ["Sr", 0.3291, 0.8823, 0.6035], ["O", 0.6731, 0.5631, 0.509], ["O", 0.8761, 0.4371, 0.3351], ["Sr", 0.7537, 0.39, 0.4874], ["Sr", 0.6761, 0.9193, 0.6627], ["Sr", 0.9232, 0.1755, 0.6821], ["O", 0.3072, 0.1012, 0.2203], ["O", 0.1978, 0.402, 0.2767], ["O", 0.2092, 0.7106, 0.5642], ["Sr", 0.8659, 0.6524, 0.4649], ["O", 0.5293, 0.9324, 0.5114], ["O", 0.2064, 0.7882, 0.8725], ["O", 0.0452, 0.6415, 0.3432], ["O", 0.0705, 0.2999, 0.7707], ["O", 0.2881, 0.2319, 0.9505], ["Sr", 0.3811, 0.3806, 0.4144], ["Sr", 0.4083, 0.0594, 0.8865], ["Sr", 0.9435, 0.7696, 0.2247], ["O", 0.5057, 0.9206, 0.0128], ["O", 0.9264, 0.9182, 0.3549], ["O", 0.7157, 0.4554, 0.0806], ["O", 0.3543, 0.2036, 0.4966], ["O", 0.7571, 0.8071, 0.9422], ["Sr", 0.6615, 0.6647, 0.66], ["Sr", 0.5203, 0.6416, 0.389], ["Sr", 0.0419, 0.685, 0.6986], ["Sr", 0.5913, 0.8113, 0.1722], ["Sr", 0.785, 0.5957, 0.95], ["O", 0.1404, 0.7977, 0.1505], ["O", 0.7058, 0.1972, 0.1666], ["O", 0.4297, 0.4452, 0.8838], ["Sr", 0.1983, 0.766, 0.3766], ["O", 0.2242, 0.9806, 0.9556], ["O", 0.4478, 0.6052, 0.642], ["O", 0.224, 0.5659, 0.7321], ["O", 0.3152, 0.5817, 0.4322], ["Sr", 0.1968, 0.1336, 0.4052], ["Sr", 0.1493, 0.986, 0.1362], ["Nb", 0.4368, 0.2991, 0.929], ["Sr", 0.5513, 0.4277, 0.7077], ["O", 0.5047, 0.5289, 0.2451], ["O", 0.5287, 0.7122, 0.9887], ["O", 0.9115, 0.6239, 0.1124], ["O", 0.4473, 0.3269, 0.0814], ["O", 0.8412, 0.1761, 0.8732], ["O", 0.4434, 0.259, 0.7792], ["Sr", 0.1534, 0.4361, 0.8756], ["Sr", 0.7894, 0.2822, 0.0162], ["O", 0.5717, 0.2005, 0.9536], ["Sr", 0.3773, 0.6479, 0.8361], ["Sr", 0.271, 0.5825, 0.231], ["Sr", 0.6571, 0.1755, 0.7719], ["Sr", 0.244, 0.2787, 0.1408], ["O", 0.5352, 0.7906, 0.7782], ["Sr", 0.0109, 0.9563, 0.5289], ["O", 0.2249, 0.9427, 0.4426], ["O", 0.6235, 0.9792, 0.8382]]}, "run_times": ["r²SCAN and HSE06 on the channel's crystal in our DFT code (8 atoms): 15 s on 16 vCPUs (AMD EPYC).", "melt and quench of the insulator on the channel with PET-MAD, 10 runs (219 atoms): 458 to 4,685 s each on 16 vCPUs (AMD EPYC, Intel Xeon).", "r²SCAN relaxation of the stack in our DFT code, 10 runs (219 atoms): 253 to 476 s each on 16 vCPUs (AMD EPYC, Intel Xeon).", "melt, quench and vibrations of the glass with PET-MAD, on its energy's gradient, 6 runs (94 atoms): 1,931 to 3,470 s each on 4 vCPUs (AMD EPYC, Intel Xeon).", "r²SCAN relaxation of the glass in our DFT code, 6 runs (94 atoms): 88 to 594 s each on 16 vCPUs (AMD EPYC).", "levels of the glass in our DFT code, once with HSE06 and twice with dielectric-dependent PBE0, 6 runs (94 atoms): 203 to 778 s each on 16 vCPUs (AMD EPYC, Intel Xeon)."]}